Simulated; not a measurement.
{"formula": "TlSrMnCl5", "space_group": "C2/c", "property": "altermagnetism and spin splitting", "method": {"name": "r²SCAN+U+rVV10 (U = 1.7 eV on Mn)", "program": "dft", "known_error": "Its classing of a given order agreed with a second analysis for all 137 antiferromagnets in our tests, so it is as sure as the calculated order and structure."}, "notes": ["These values belong to the calculated collinear order, which may well not be the real one, and another order would have others.", "The values leave out spin–orbit coupling.", "The remaining notes are on the crystal's structure and ground state.", "In our tests on five chlorides and bromides, the gap in r²SCAN with a U was up to 1.5 eV too narrow.", "With spin–orbit coupling a gap in r²SCAN+U+rVV10 is usually too narrow, so it needn't be nearer the real one than the gap without.", "r²SCAN+U+rVV10 can choose the wrong magnetic order, or give one to a crystal that really has none."], "caution": "The crystal's structure or ground state is in some doubt; see the notes after the results.", "values": {"is_altermagnet": false, "largest_spin_moment_within_a_sphere_μB": 4.35}, "structure": {"cell": {"a": 8.912, "b": 12.336, "c": 9.767, "beta": 111.52}, "sites": [["Tl", "4e", 0, 0.3513, 0.25], ["Sr", "4a", 0, 0, 0], ["Mn", "4e", 0, 0.6799, 0.25], ["Cl", "4e", 0, 0.1075, 0.25], ["Cl", "8f", 0.1306, 0.2076, 0.631], ["Cl", "8f", 0.1705, 0.4289, 0.9474]], "relaxed_in": "r²SCAN+U+rVV10 (U = 1.7 eV on Mn)", "starting_structure": "a calculated one from the Alexandria database"}, "ground_state": {"method": "r²SCAN+U+rVV10", "program": "dft", "energy_above_hull_meV_per_atom": 99, "magnetic_order": "antiferromagnetic", "kind_of_order_is_decided_in_this_method": false}, "notes_on_the_results": {"notes": ["In the calculated order, spins are opposed in all of the Mn–Mn pairs at 5.54 Å and in all at 6.60 Å. The real crystal's pattern can be another.", "It isn't an altermagnet, since an inversion takes one spin's atoms to the other's, which makes the two spins' bands the same at every k-point. None of the orders that were searched is one.", "The remaining notes are on the crystal's structure and ground state.", "The magnetic order is undecided, since the lowest states are too close to rank with confidence.", "The gap depends on the order: in r²SCAN+U+rVV10 and on the same k-points, another state, with a net moment of 5.0 μB per formula unit, has a gap that is 0.05 eV narrower."]}}